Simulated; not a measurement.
{"formula": "KAl2(PO4)2(OH)·4H2O", "space_group": "Pba2", "property": "Raman spectrum", "method": {"name": "harmonic modes at Γ, from force constants by displacements in r²SCAN+rVV10, and Born charges and Raman tensors by perturbation theory in r²SCAN, with Placzek's formula for a powder's areas at 532 nm and 300 K, off resonance", "program": "The DFT code, with our own scripts for the modes, their symmetries and their areas", "known_error": "In our tests on 40 insulators, half of 110 measured Raman lines were met within 1.4%, and nine in ten within 7%; the line of largest area was the one that is measured strongest in 8 of 10 crystals (whose spectra we took from memory), and no efficiency was set against a measured one."}, "notes": ["Strongest means of largest area. Widths aren't calculated, and a narrow line may stand taller.", "Only a few kinds of bond are examined in naming a mode's motion, so it may also stretch others.", "Polar modes are given at their transverse frequencies, with only the Raman area that is scattered within about 15 cm⁻¹ of those. Their longitudinal and oblique waves scatter at other frequencies, and are left out of the lines, the total and the shares.", "Stability away from Γ wasn't calculated.", "The remaining notes are on the crystal's structure and ground state.", "The gap in r²SCAN+rVV10 is typically 20 to 30% too narrow, by our tests."], "caution": "Some of these results are doubtful; see the notes after them.", "structure": {"cell": {"a": 9.239, "b": 9.784, "c": 5.455}, "sites": [["K", "2a", 0, 0, -0.0121], ["Al", "4c", 0.143, 0.3916, 0.0412], ["H", "2b", 0, 0.5, 0.3631], ["H", "4c", 0.0153, 0.7354, 0.3512], ["H", "4c", 0.1501, 0.2217, 0.3891], ["H", "4c", 0.2091, 0.8759, 0.4342], ["H", "4c", 0.2381, 0.5325, 0.4114], ["P", "4c", 0.1466, 0.6744, 0.7867], ["O", "2b", 0, 0.5, 0.1868], ["O", "4c", 0.0195, 0.3294, 0.8025], ["O", "4c", 0.0753, 0.2425, 0.2644], ["O", "4c", 0.1854, 0.7045, 0.5169], ["O", "4c", 0.2141, 0.5361, 0.8564], ["O", "4c", 0.202, 0.7867, 0.9573], ["O", "4c", 0.2288, 0.9519, 0.3199]], "relaxed_in": "r²SCAN+rVV10", "starting_structure": "a calculated one from the Materials Project"}, "values": {"lines_allowed_by_symmetry": 159, "strongest_line_cm-1": 3422, "strongest_line_percent_of_area": 9, "strongest_line_efficiency_1e-9_per_cm_per_sr": 18, "total_efficiency_1e-9_per_cm_per_sr": 200, "lines": [{"frequency_cm-1": 82, "symmetry": "A1", "area_percent_of_strongest": 3, "kinetic_energy_and_motion": "O 71%, P 19%; shifts PO₄ groups"}, {"frequency_cm-1": 83, "symmetry": "B1", "area_percent_of_strongest": "<1", "kinetic_energy_and_motion": "K 47%, O 38%"}, {"frequency_cm-1": 92, "symmetry": "A2", "area_percent_of_strongest": "<1", "kinetic_energy_and_motion": "K 90%"}, {"frequency_cm-1": 99, "symmetry": "B2", "area_percent_of_strongest": 3, "kinetic_energy_and_motion": "O 55%, K 33%"}, {"frequency_cm-1": 103, "symmetry": "A1", "area_percent_of_strongest": 2, "kinetic_energy_and_motion": "K 84%"}, {"frequency_cm-1": 114, "symmetry": "B2", "area_percent_of_strongest": 1, "kinetic_energy_and_motion": "K 44%, O 41%"}, {"frequency_cm-1": 118, "symmetry": "B1", "area_percent_of_strongest": "<1", "kinetic_energy_and_motion": "O 47%, K 32%"}, {"frequency_cm-1": 118, "symmetry": "B2", "area_percent_of_strongest": "<1", "kinetic_energy_and_motion": "O 65%"}, {"frequency_cm-1": 126, "symmetry": "A2", "area_percent_of_strongest": 1, "kinetic_energy_and_motion": "O 75%"}, {"frequency_cm-1": 127, "symmetry": "A1", "area_percent_of_strongest": "<1", "kinetic_energy_and_motion": "O 89%; turns PO₄ groups"}, {"frequency_cm-1": 136, "symmetry": "B1", "area_percent_of_strongest": 2, "kinetic_energy_and_motion": "O 67%, K 17%"}, {"frequency_cm-1": 143, "symmetry": "B2", "area_percent_of_strongest": "<1", "kinetic_energy_and_motion": "O 53%, K 37%"}, {"frequency_cm-1": 147, "symmetry": "A2", "area_percent_of_strongest": 2, "kinetic_energy_and_motion": "O 74%"}, {"frequency_cm-1": 168, "symmetry": "A2", "area_percent_of_strongest": 2, "kinetic_energy_and_motion": "O 79%"}, {"frequency_cm-1": 174, "symmetry": "A2", "area_percent_of_strongest": 1, "kinetic_energy_and_motion": "O 75%; shifts PO₄ groups"}, {"frequency_cm-1": 174, "symmetry": "B1", "area_percent_of_strongest": 2, "kinetic_energy_and_motion": "K 70%, O 25%"}, {"frequency_cm-1": 180, "symmetry": "B1", "area_percent_of_strongest": 1, "kinetic_energy_and_motion": "O 77%, H 17%; shifts H₂O groups"}, {"frequency_cm-1": 181, "symmetry": "B2", "area_percent_of_strongest": "<1", "kinetic_energy_and_motion": "O 52%, K 37%"}, {"frequency_cm-1": 182, "symmetry": "A1", "area_percent_of_strongest": 5, "kinetic_energy_and_motion": "O 83%"}, {"frequency_cm-1": 184, "symmetry": "B2", "area_percent_of_strongest": 16, "kinetic_energy_and_motion": "O 75%, H 16%; shifts H₂O groups"}, {"frequency_cm-1": 186, "symmetry": "A1", "area_percent_of_strongest": 6, "kinetic_energy_and_motion": "O 84%; shifts H₂O groups"}, {"frequency_cm-1": 196, "symmetry": "B1", "area_percent_of_strongest": 6, "kinetic_energy_and_motion": "O 67%, K 18%"}, {"frequency_cm-1": 212, "symmetry": "A1", "area_percent_of_strongest": 12, "kinetic_energy_and_motion": "O 79%"}, {"frequency_cm-1": 215, "symmetry": "B2", "area_percent_of_strongest": 6, "kinetic_energy_and_motion": "O 68%"}, {"frequency_cm-1": 228, "symmetry": "B1", "area_percent_of_strongest": "<1", "kinetic_energy_and_motion": "O 84%"}, {"frequency_cm-1": 229, "symmetry": "A2", "area_percent_of_strongest": "<1", "kinetic_energy_and_motion": "O 78%"}, {"frequency_cm-1": 238, "symmetry": "A2", "area_percent_of_strongest": "<1", "kinetic_energy_and_motion": "O 77%"}, {"frequency_cm-1": 238, "symmetry": "A1", "area_percent_of_strongest": "<1", "kinetic_energy_and_motion": "O 70%, H 17%; shifts H₂O groups"}, {"frequency_cm-1": 239, "symmetry": "B1", "area_percent_of_strongest": 8, "kinetic_energy_and_motion": "O 78%, H 15%"}, {"frequency_cm-1": 240, "symmetry": "B2", "area_percent_of_strongest": 5, "kinetic_energy_and_motion": "O 68%, P 18%"}, {"frequency_cm-1": 244, "symmetry": "B2", "area_percent_of_strongest": 2, "kinetic_energy_and_motion": "O 80%"}, {"frequency_cm-1": 251, "symmetry": "A2", "area_percent_of_strongest": "<1", "kinetic_energy_and_motion": "O 78%"}, {"frequency_cm-1": 251, "symmetry": "A1", "area_percent_of_strongest": 4, "kinetic_energy_and_motion": "O 81%"}, {"frequency_cm-1": 252, "symmetry": "B1", "area_percent_of_strongest": 4, "kinetic_energy_and_motion": "O 74%"}, {"frequency_cm-1": 270, "symmetry": "A2", "area_percent_of_strongest": "<1", "kinetic_energy_and_motion": "O 90%; shifts H₂O groups"}, {"frequency_cm-1": 271, "symmetry": "B1", "area_percent_of_strongest": 6, "kinetic_energy_and_motion": "O 65%, H 23%"}, {"frequency_cm-1": 273, "symmetry": "A1", "area_percent_of_strongest": 2, "kinetic_energy_and_motion": "O 83%; shifts H₂O groups"}, {"frequency_cm-1": 284, "symmetry": "B2", "area_percent_of_strongest": 4, "kinetic_energy_and_motion": "O 60%, H 25%"}, {"frequency_cm-1": 288, "symmetry": "A2", "area_percent_of_strongest": "<1", "kinetic_energy_and_motion": "O 71%, Al 17%"}, {"frequency_cm-1": 296, "symmetry": "B2", "area_percent_of_strongest": 1, "kinetic_energy_and_motion": "O 86%"}, {"frequency_cm-1": 300, "symmetry": "B1", "area_percent_of_strongest": 4, "kinetic_energy_and_motion": "O 87%"}, {"frequency_cm-1": 302, "symmetry": "B2", "area_percent_of_strongest": 10, "kinetic_energy_and_motion": "O 82%"}, {"frequency_cm-1": 302, "symmetry": "A2", "area_percent_of_strongest": "<1", "kinetic_energy_and_motion": "O 76%; shifts H₂O groups"}, {"frequency_cm-1": 308, "symmetry": "B1", "area_percent_of_strongest": 11, "kinetic_energy_and_motion": "O 88%; shifts H₂O groups"}, {"frequency_cm-1": 309, "symmetry": "A1", "area_percent_of_strongest": 21, "kinetic_energy_and_motion": "O 81%; shifts H₂O groups"}, {"frequency_cm-1": 317, "symmetry": "B2", "area_percent_of_strongest": 14, "kinetic_energy_and_motion": "O 49%, H 44%"}, {"frequency_cm-1": 322, "symmetry": "B1", "area_percent_of_strongest": 9, "kinetic_energy_and_motion": "O 70%"}, {"frequency_cm-1": 322, "symmetry": "A2", "area_percent_of_strongest": "<1", "kinetic_energy_and_motion": "O 82%"}, {"frequency_cm-1": 331, "symmetry": "A1", "area_percent_of_strongest": 1, "kinetic_energy_and_motion": "O 86%; shifts H₂O groups"}, {"frequency_cm-1": 340, "symmetry": "B1", "area_percent_of_strongest": 2, "kinetic_energy_and_motion": "O 47%, H 46%"}, {"frequency_cm-1": 341, "symmetry": "B2", "area_percent_of_strongest": 2, "kinetic_energy_and_motion": "O 80%; shifts H₂O groups"}, {"frequency_cm-1": 357, "symmetry": "A1", "area_percent_of_strongest": 3, "kinetic_energy_and_motion": "O 76%, Al 16%"}, {"frequency_cm-1": 364, "symmetry": "B2", "area_percent_of_strongest": 3, "kinetic_energy_and_motion": "O 78%"}, {"frequency_cm-1": 367, "symmetry": "A2", "area_percent_of_strongest": 1, "kinetic_energy_and_motion": "O 88%; shifts H₂O groups"}, {"frequency_cm-1": 368, "symmetry": "B1", "area_percent_of_strongest": 2, "kinetic_energy_and_motion": "O 78%"}, {"frequency_cm-1": 382, "symmetry": "A1", "area_percent_of_strongest": 15, "kinetic_energy_and_motion": "O 78%; shifts H₂O groups"}, {"frequency_cm-1": 383, "symmetry": "B2", "area_percent_of_strongest": 2, "kinetic_energy_and_motion": "O 63%, Al 32%"}, {"frequency_cm-1": 384, "symmetry": "A2", "area_percent_of_strongest": "<1", "kinetic_energy_and_motion": "O 58%, Al 34%"}, {"frequency_cm-1": 387, "symmetry": "A1", "area_percent_of_strongest": 4, "kinetic_energy_and_motion": "O 64%, Al 32%"}, {"frequency_cm-1": 391, "symmetry": "B1", "area_percent_of_strongest": 6, "kinetic_energy_and_motion": "O 80%, Al 16%"}, {"frequency_cm-1": 392, "symmetry": "A2", "area_percent_of_strongest": "<1", "kinetic_energy_and_motion": "O 74%, Al 16%; stretches Al–O"}, {"frequency_cm-1": 402, "symmetry": "B2", "area_percent_of_strongest": 2, "kinetic_energy_and_motion": "O 65%, Al 30%"}, {"frequency_cm-1": 412, "symmetry": "B1", "area_percent_of_strongest": 2, "kinetic_energy_and_motion": "O 52%, Al 40%"}, {"frequency_cm-1": 413, "symmetry": "B1", "area_percent_of_strongest": 2, "kinetic_energy_and_motion": "O 60%, Al 34%; stretches Al–O"}, {"frequency_cm-1": 429, "symmetry": "B2", "area_percent_of_strongest": 3, "kinetic_energy_and_motion": "O 51%, Al 43%; stretches Al–O"}, {"frequency_cm-1": 436, "symmetry": "A1", "area_percent_of_strongest": 2, "kinetic_energy_and_motion": "O 63%, Al 30%; stretches Al–O"}, {"frequency_cm-1": 448, "symmetry": "A2", "area_percent_of_strongest": "<1", "kinetic_energy_and_motion": "O 71%, Al 18%"}, {"frequency_cm-1": 451, "symmetry": "A2", "area_percent_of_strongest": 2, "kinetic_energy_and_motion": "O 80%, Al 18%; bends PO₄ groups"}, {"frequency_cm-1": 453, "symmetry": "B2", "area_percent_of_strongest": 5, "kinetic_energy_and_motion": "O 84%; bends PO₄ groups"}, {"frequency_cm-1": 454, "symmetry": "B1", "area_percent_of_strongest": 1, "kinetic_energy_and_motion": "O 77%, Al 19%; bends PO₄ groups"}, {"frequency_cm-1": 462, "symmetry": "A1", "area_percent_of_strongest": 3, "kinetic_energy_and_motion": "O 68%, Al 24%; bends PO₄ groups"}, {"frequency_cm-1": 490, "symmetry": "A1", "area_percent_of_strongest": 49, "kinetic_energy_and_motion": "O 76%; bends PO₄ groups"}, {"frequency_cm-1": 498, "symmetry": "A2", "area_percent_of_strongest": 1, "kinetic_energy_and_motion": "O 53%, Al 37%; stretches Al–O"}, {"frequency_cm-1": 507, "symmetry": "B1", "area_percent_of_strongest": "<1", "kinetic_energy_and_motion": "O 46%, Al 27%, H 19%"}, {"frequency_cm-1": 508, "symmetry": "B2", "area_percent_of_strongest": "<1", "kinetic_energy_and_motion": "O 44%, Al 34%, H 15%; stretches Al–O"}, {"frequency_cm-1": 522, "symmetry": "A2", "area_percent_of_strongest": "<1", "kinetic_energy_and_motion": "O 50%, Al 34%"}, {"frequency_cm-1": 533, "symmetry": "A1", "area_percent_of_strongest": 3, "kinetic_energy_and_motion": "O 45%, Al 41%; stretches Al–O"}, {"frequency_cm-1": 554, "symmetry": "B2", "area_percent_of_strongest": 2, "kinetic_energy_and_motion": "O 75%, P 20%; bends PO₄ groups"}, {"frequency_cm-1": 554, "symmetry": "B1", "area_percent_of_strongest": "<1", "kinetic_energy_and_motion": "O 73%, P 24%; bends PO₄ groups"}, {"frequency_cm-1": 558, "symmetry": "A2", "area_percent_of_strongest": "<1", "kinetic_energy_and_motion": "H 76%, O 19%; turns H₂O groups"}, {"frequency_cm-1": 576, "symmetry": "A2", "area_percent_of_strongest": 3, "kinetic_energy_and_motion": "O 81%; bends PO₄ groups"}, {"frequency_cm-1": 581, "symmetry": "A1", "area_percent_of_strongest": 6, "kinetic_energy_and_motion": "O 72%, H 17%; bends PO₄ groups"}, {"frequency_cm-1": 593, "symmetry": "B1", "area_percent_of_strongest": 2, "kinetic_energy_and_motion": "O 43%, H 34%"}, {"frequency_cm-1": 597, "symmetry": "B2", "area_percent_of_strongest": 3, "kinetic_energy_and_motion": "O 57%, H 25%"}, {"frequency_cm-1": 597, "symmetry": "A1", "area_percent_of_strongest": 9, "kinetic_energy_and_motion": "H 44%, O 29%, Al 24%"}, {"frequency_cm-1": 622, "symmetry": "B1", "area_percent_of_strongest": "<1", "kinetic_energy_and_motion": "O 47%, H 43%; stretches Al–O"}, {"frequency_cm-1": 633, "symmetry": "B2", "area_percent_of_strongest": "<1", "kinetic_energy_and_motion": "O 44%, H 38%, Al 16%; stretches Al–O"}, {"frequency_cm-1": 634, "symmetry": "A2", "area_percent_of_strongest": "<1", "kinetic_energy_and_motion": "O 46%, P 22%, Al 19%; bends PO₄ groups"}, {"frequency_cm-1": 648, "symmetry": "B1", "area_percent_of_strongest": "<1", "kinetic_energy_and_motion": "O 60%, P 25%; bends PO₄ groups"}, {"frequency_cm-1": 652, "symmetry": "A1", "area_percent_of_strongest": 5, "kinetic_energy_and_motion": "O 57%, P 22%, Al 16%; bends PO₄ groups"}, {"frequency_cm-1": 653, "symmetry": "B2", "area_percent_of_strongest": 1, "kinetic_energy_and_motion": "H 53%, O 34%"}, {"frequency_cm-1": 657, "symmetry": "A1", "area_percent_of_strongest": "<1", "kinetic_energy_and_motion": "O 36%, H 28%, P 20%"}, {"frequency_cm-1": 661, "symmetry": "B2", "area_percent_of_strongest": "<1", "kinetic_energy_and_motion": "O 63%, P 22%; bends PO₄ groups"}, {"frequency_cm-1": 667, "symmetry": "B1", "area_percent_of_strongest": "<1", "kinetic_energy_and_motion": "O 37%, H 32%, Al 23%; stretches Al–O"}, {"frequency_cm-1": 676, "symmetry": "A2", "area_percent_of_strongest": "<1", "kinetic_energy_and_motion": "O 61%, P 18%, Al 16%; bends PO₄ groups"}, {"frequency_cm-1": 679, "symmetry": "A1", "area_percent_of_strongest": 1, "kinetic_energy_and_motion": "H 69%, O 22%; turns H₂O groups"}, {"frequency_cm-1": 680, "symmetry": "B2", "area_percent_of_strongest": 1, "kinetic_energy_and_motion": "H 54%, O 25%"}, {"frequency_cm-1": 689, "symmetry": "B1", "area_percent_of_strongest": "<1", "kinetic_energy_and_motion": "H 60%, O 29%; turns H₂O groups"}, {"frequency_cm-1": 765, "symmetry": "A2", "area_percent_of_strongest": "<1", "kinetic_energy_and_motion": "H 73%; turns H₂O groups"}, {"frequency_cm-1": 778, "symmetry": "A1", "area_percent_of_strongest": "<1", "kinetic_energy_and_motion": "H 92%; turns H₂O groups"}, {"frequency_cm-1": 815, "symmetry": "B2", "area_percent_of_strongest": "<1", "kinetic_energy_and_motion": "H 88%; turns H₂O groups"}, {"frequency_cm-1": 835, "symmetry": "B1", "area_percent_of_strongest": 1, "kinetic_energy_and_motion": "H 91%; turns H₂O groups"}, {"frequency_cm-1": 865, "symmetry": "B1", "area_percent_of_strongest": 1, "kinetic_energy_and_motion": "H 89%; turns H₂O groups"}, {"frequency_cm-1": 892, "symmetry": "A2", "area_percent_of_strongest": "<1", "kinetic_energy_and_motion": "H 91%; turns H₂O groups"}, {"frequency_cm-1": 905, "symmetry": "A2", "area_percent_of_strongest": "<1", "kinetic_energy_and_motion": "H 84%; turns H₂O groups"}, {"frequency_cm-1": 914, "symmetry": "B2", "area_percent_of_strongest": 2, "kinetic_energy_and_motion": "H 94%; turns H₂O groups"}, {"frequency_cm-1": 956, "symmetry": "A2", "area_percent_of_strongest": "<1", "kinetic_energy_and_motion": "H 84%; turns H₂O groups"}, {"frequency_cm-1": 962, "symmetry": "B2", "area_percent_of_strongest": 7, "kinetic_energy_and_motion": "H 76%, O 17%; turns H₂O groups"}, {"frequency_cm-1": 966, "symmetry": "A1", "area_percent_of_strongest": 3, "kinetic_energy_and_motion": "H 84%; turns H₂O groups"}, {"frequency_cm-1": 978, "symmetry": "B1", "area_percent_of_strongest": 2, "kinetic_energy_and_motion": "H 80%; turns H₂O groups"}, {"frequency_cm-1": 982, "symmetry": "A1", "area_percent_of_strongest": 2, "kinetic_energy_and_motion": "H 80%; turns H₂O groups"}, {"frequency_cm-1": 1000, "symmetry": "B1", "area_percent_of_strongest": 1, "kinetic_energy_and_motion": "O 76%; stretches P–O"}, {"frequency_cm-1": 1002, "symmetry": "A1", "area_percent_of_strongest": 87, "kinetic_energy_and_motion": "O 79%; stretches P–O"}, {"frequency_cm-1": 1003, "symmetry": "B2", "area_percent_of_strongest": 11, "kinetic_energy_and_motion": "O 69%, H 16%; stretches P–O"}, {"frequency_cm-1": 1008, "symmetry": "A2", "area_percent_of_strongest": "<1", "kinetic_energy_and_motion": "O 79%; stretches P–O"}, {"frequency_cm-1": 1034, "symmetry": "B2", "area_percent_of_strongest": "<1", "kinetic_energy_and_motion": "O 63%, P 28%; stretches P–O antisymmetrically"}, {"frequency_cm-1": 1039, "symmetry": "B1", "area_percent_of_strongest": 1, "kinetic_energy_and_motion": "O 60%, P 25%; stretches P–O antisymmetrically"}, {"frequency_cm-1": 1045, "symmetry": "A2", "area_percent_of_strongest": "<1", "kinetic_energy_and_motion": "O 69%, P 27%; stretches P–O antisymmetrically"}, {"frequency_cm-1": 1052, "symmetry": "A1", "area_percent_of_strongest": 3, "kinetic_energy_and_motion": "O 59%, P 36%; stretches P–O antisymmetrically"}, {"frequency_cm-1": 1060, "symmetry": "A1", "area_percent_of_strongest": 4, "kinetic_energy_and_motion": "O 57%, P 27%, H 15%; stretches P–O antisymmetrically"}, {"frequency_cm-1": 1066, "symmetry": "B1", "area_percent_of_strongest": 3, "kinetic_energy_and_motion": "O 47%, H 27%, P 25%; stretches P–O antisymmetrically"}, {"frequency_cm-1": 1074, "symmetry": "B2", "area_percent_of_strongest": 4, "kinetic_energy_and_motion": "H 40%, O 40%, P 19%; stretches P–O antisymmetrically"}, {"frequency_cm-1": 1075, "symmetry": "A2", "area_percent_of_strongest": 1, "kinetic_energy_and_motion": "O 57%, P 38%; stretches P–O antisymmetrically"}, {"frequency_cm-1": 1085, "symmetry": "B2", "area_percent_of_strongest": 1, "kinetic_energy_and_motion": "H 61%, O 28%"}, {"frequency_cm-1": 1090, "symmetry": "B1", "area_percent_of_strongest": 1, "kinetic_energy_and_motion": "H 60%, O 28%"}, {"frequency_cm-1": 1095, "symmetry": "A1", "area_percent_of_strongest": 5, "kinetic_energy_and_motion": "H 85%; turns H₂O groups"}, {"frequency_cm-1": 1101, "symmetry": "A1", "area_percent_of_strongest": 3, "kinetic_energy_and_motion": "O 62%, P 28%; stretches P–O antisymmetrically"}, {"frequency_cm-1": 1103, "symmetry": "B2", "area_percent_of_strongest": "<1", "kinetic_energy_and_motion": "H 74%, O 18%"}, {"frequency_cm-1": 1110, "symmetry": "B1", "area_percent_of_strongest": 1, "kinetic_energy_and_motion": "H 83%; turns H₂O groups"}, {"frequency_cm-1": 1125, "symmetry": "A2", "area_percent_of_strongest": "<1", "kinetic_energy_and_motion": "H 94%; turns H₂O groups"}, {"frequency_cm-1": 1153, "symmetry": "B2", "area_percent_of_strongest": 1, "kinetic_energy_and_motion": "O 58%, P 32%; stretches P–O antisymmetrically"}, {"frequency_cm-1": 1157, "symmetry": "B1", "area_percent_of_strongest": "<1", "kinetic_energy_and_motion": "O 57%, P 31%; stretches P–O antisymmetrically"}, {"frequency_cm-1": 1180, "symmetry": "A2", "area_percent_of_strongest": 2, "kinetic_energy_and_motion": "O 61%, P 34%; stretches P–O antisymmetrically"}, {"frequency_cm-1": 1565, "symmetry": "A1", "area_percent_of_strongest": 2, "kinetic_energy_and_motion": "H 93%; bends H₂O groups"}, {"frequency_cm-1": 1571, "symmetry": "B2", "area_percent_of_strongest": "<1", "kinetic_energy_and_motion": "H 93%; bends H₂O groups"}, {"frequency_cm-1": 1581, "symmetry": "B1", "area_percent_of_strongest": "<1", "kinetic_energy_and_motion": "H 93%; bends H₂O groups"}, {"frequency_cm-1": 1585, "symmetry": "A2", "area_percent_of_strongest": "<1", "kinetic_energy_and_motion": "H 93%; bends H₂O groups"}, {"frequency_cm-1": 1625, "symmetry": "A2", "area_percent_of_strongest": "<1", "kinetic_energy_and_motion": "H 93%; bends H₂O groups"}, {"frequency_cm-1": 1627, "symmetry": "B1", "area_percent_of_strongest": 5, "kinetic_energy_and_motion": "H 94%; bends H₂O groups"}, {"frequency_cm-1": 1633, "symmetry": "B2", "area_percent_of_strongest": 1, "kinetic_energy_and_motion": "H 93%; bends H₂O groups"}, {"frequency_cm-1": 1646, "symmetry": "A1", "area_percent_of_strongest": 4, "kinetic_energy_and_motion": "H 93%; bends H₂O groups"}, {"frequency_cm-1": 3192, "symmetry": "A1", "area_percent_of_strongest": 58, "kinetic_energy_and_motion": "H 93%; stretches O–H"}, {"frequency_cm-1": 3192, "symmetry": "B1", "area_percent_of_strongest": 50, "kinetic_energy_and_motion": "H 93%; stretches O–H"}, {"frequency_cm-1": 3207, "symmetry": "B2", "area_percent_of_strongest": "<1", "kinetic_energy_and_motion": "H 94%; stretches O–H"}, {"frequency_cm-1": 3212, "symmetry": "A2", "area_percent_of_strongest": 3, "kinetic_energy_and_motion": "H 94%; stretches O–H"}, {"frequency_cm-1": 3289, "symmetry": "A1", "area_percent_of_strongest": 56, "kinetic_energy_and_motion": "H 93%; stretches O–H"}, {"frequency_cm-1": 3296, "symmetry": "B1", "area_percent_of_strongest": 41, "kinetic_energy_and_motion": "H 95%; stretches O–H"}, {"frequency_cm-1": 3298, "symmetry": "B2", "area_percent_of_strongest": 38, "kinetic_energy_and_motion": "H 93%; stretches O–H"}, {"frequency_cm-1": 3312, "symmetry": "A2", "area_percent_of_strongest": 24, "kinetic_energy_and_motion": "H 95%; stretches O–H"}, {"frequency_cm-1": 3350, "symmetry": "A1", "area_percent_of_strongest": 59, "kinetic_energy_and_motion": "H 94%; stretches O–H"}, {"frequency_cm-1": 3354, "symmetry": "B1", "area_percent_of_strongest": 32, "kinetic_energy_and_motion": "H 95%; stretches O–H"}, {"frequency_cm-1": 3358, "symmetry": "A2", "area_percent_of_strongest": 2, "kinetic_energy_and_motion": "H 94%; stretches O–H"}, {"frequency_cm-1": 3371, "symmetry": "B2", "area_percent_of_strongest": 34, "kinetic_energy_and_motion": "H 93%; stretches O–H"}, {"frequency_cm-1": 3422, "symmetry": "A1", "area_percent_of_strongest": 100, "kinetic_energy_and_motion": "H 95%; stretches O–H"}, {"frequency_cm-1": 3427, "symmetry": "B2", "area_percent_of_strongest": 36, "kinetic_energy_and_motion": "H 94%; stretches O–H"}, {"frequency_cm-1": 3458, "symmetry": "B1", "area_percent_of_strongest": 4, "kinetic_energy_and_motion": "H 93%; stretches O–H"}, {"frequency_cm-1": 3469, "symmetry": "A2", "area_percent_of_strongest": "<1", "kinetic_energy_and_motion": "H 92%; stretches O–H antisymmetrically"}, {"frequency_cm-1": 3800, "symmetry": "A1", "area_percent_of_strongest": 53, "kinetic_energy_and_motion": "H 94%; stretches O–H"}, {"frequency_cm-1": 3800, "symmetry": "A2", "area_percent_of_strongest": "<1", "kinetic_energy_and_motion": "H 94%; stretches O–H"}], "optical_modes_by_where_symmetry_allows_them": {"Raman": "39A2", "Raman and infrared": "38A1 + 41B1 + 41B2"}, "mean_electronic_permittivity": 2.43}, "ground_state": {"method": "r²SCAN+rVV10", "program": "dft", "energy_above_hull_meV_per_atom": 0, "magnetic_order": "none"}, "notes_on_the_results": {"notes": ["The line at 1002 cm⁻¹ is 87% as strong as the strongest, so a small error could make them change places.", "In the vibration at 3422 cm⁻¹, with the largest move of an atom taken as 0.1 Å, the first-order changes of length include 0.00 to +0.11 Å for O–H (0.96 to 0.99 Å long, and changing most at 0.98).", "For the three strongest lines, the sites with at least 15% of the kinetic energy are: H5 (68%) and H2 (16%) in the A1 line at 3422 cm⁻¹; O4 (46%) and O2 (16%) in the A1 line at 1002 cm⁻¹; H2 (61%) and H5 (24%) in the A1 line at 3350 cm⁻¹. An element's sites are numbered in the structure's order."]}, "run_times": {"this_property": ["r²SCAN+rVV10 finite-difference Γ-point phonons with their ground state (54 atoms, 24 k-points): 17 min on 16 vCPUs (Intel Xeon).", "r²SCAN DFPT permittivity and Born charges with their ground state (54 atoms, 24 k-points, further k-points of its own for the field's response): 24 s on 16 vCPUs (AMD EPYC).", "r²SCAN DFPT Raman tensors and χ⁽²⁾ with their ground state (54 atoms, 12 k-points, 36-point k-mesh for the density and further k-points of its own for the field's response): 2.5 min on 16 vCPUs (Intel Xeon).", "Together these used 5.4 vCPU-hours."]}}